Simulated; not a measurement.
{"series": "Knocking Pt off bare Pt(111), from atom 48", "what_changes": "the kick's angle from the normal, at one azimuth", "about": "These values are gathered from the members' own records, and the series may have further members that aren't given here. A pair of members is compared in the methods that have both. The methods disagree on it if two put it in opposite orders, each by more than any stated margin, and it's otherwise too close to tell if one is within that margin. Signs are counted likewise. A percentage is null where the mean size is within the margin. Agreement between methods doesn't show that they're right.", "quantities": [{"quantity": "the least kick that takes it off, in eV", "methods_and_checks": ["Molecular dynamics in r²SCAN in VASP, on few k-points, with each threshold found to within 3%. Where surfaces are compared, each has one site, chosen for its few bonds to the host, and beside a foreign atom if any is. It needn't be the easiest site. A group's atoms all get the same velocity, and the threshold for a recoil of just one of them could be quite different. A sample was searched again in other functionals. Three thresholds in r²SCAN were checked against electron-beam damage. A threshold's largest part is the energy to free an atom, which was checked by 24 elements' cohesive energies, without zero-point or spin–orbit terms. In r²SCAN those are a mean of 0.36 eV (6%) off, and the differences between elements 0.51 eV (25%), of which 94% have the right sign. The three thresholds meet the marks that were set beforehand, but those differences miss theirs, of 20%, so a comparison between elemental solids is rough."], "members": [{"member": "0°", "note": "Its own record lists doubts.", "r²SCAN": 7.47}, {"member": "25°", "note": "After a weaker kick it comes back while moving fast sideways, and might then bounce off. Its own record lists doubts.", "r²SCAN": 10.1}, {"member": "50°", "note": "It probably has to squeeze past another atom. After a weaker kick it comes back while moving fast sideways, and might then bounce off. Its own record lists doubts.", "r²SCAN": 11.1}]}, {"quantity": "the frozen removal energy, in eV", "methods_and_checks": ["In VASP, on few k-points. The energy to take the kicked atoms far away with every atom frozen, theirs and the slab's, as single points on the r²SCAN structure. The slab and the free atoms are each neutral, and each the lowest that a few starting spins led to. The other methods start from r²SCAN's electronic states, and only rVV10 has long-range dispersion. Nothing relaxes, so it's more than a desorption energy. It can't be measured."], "members": [{"member": "0°", "note": "Its own record lists doubts.", "r²SCAN": 7.06, "r²SCAN+rVV10": 7.49, "PBEsol": 7.94, "RPBE": 5.87}, {"member": "25°", "note": "Its own record lists doubts.", "r²SCAN": 7.06, "r²SCAN+rVV10": 7.49, "PBEsol": 7.94, "RPBE": 5.87}, {"member": "50°", "note": "Its own record lists doubts.", "r²SCAN": 7.06, "r²SCAN+rVV10": 7.49, "PBEsol": 7.94, "RPBE": 5.87}], "agreement": {"margin": 0.1, "all methods": {"on_each_member's_sign": {"agree": 3, "disagree": 0}, "on_each_pair's_order": {"agree": 0, "disagree": 0, "too_close_to_tell": 3}}, "r²SCAN+rVV10 against r²SCAN": {"on_each_member's_sign": {"agree": 3, "disagree": 0}, "on_each_pair's_order": {"agree": 0, "disagree": 0, "too_close_to_tell": 3}, "mean_difference": 0.43, "mean_absolute_difference_as_percent_of_the_mean_size": 6.1, "mean_absolute_difference_in_changes_between_members_as_percent_of_their_mean_size": null}, "PBEsol against r²SCAN": {"on_each_member's_sign": {"agree": 3, "disagree": 0}, "on_each_pair's_order": {"agree": 0, "disagree": 0, "too_close_to_tell": 3}, "mean_difference": 0.88, "mean_absolute_difference_as_percent_of_the_mean_size": 12.5, "mean_absolute_difference_in_changes_between_members_as_percent_of_their_mean_size": null}, "RPBE against r²SCAN": {"on_each_member's_sign": {"agree": 3, "disagree": 0}, "on_each_pair's_order": {"agree": 0, "disagree": 0, "too_close_to_tell": 3}, "mean_difference": -1.19, "mean_absolute_difference_as_percent_of_the_mean_size": 16.9, "mean_absolute_difference_in_changes_between_members_as_percent_of_their_mean_size": null}}}]}